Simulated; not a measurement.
{"formula": "PtAgB", "space_group": "R-3m", "property": "surface energy and work function", "of": {"face": "(1 0 -1 4)", "termination": "B, with Pt at 0.46 Å beneath it as cut"}, "method": {"name": "r²SCAN on a slab", "program": "dft", "known_error": "In our r²SCAN tests, work functions were 0.2 eV too low on average and up to 0.7 (37 faces of 16 crystals), and five elements' mean surface energies within 21% of measurement; compounds' are untested."}, "notes": ["The surface stress is rough: in our test on one face of a metal, it went from 0.8 to 1.9 N/m with the mesh and the thickness.", "The cut breaks 15.2 Ag–Ag (2.88 to 3.10 Å), 6.1 Pt–Ag (2.87 Å), 6.1 Pt–B (2.11 Å) and 3.0 B–B (2.06 Å) bonds per nm², for the two new faces together.", "The slab is bare and stoichiometric. A learned potential (PET-OMat) chose its cut and starting positions, from which r²SCAN relaxed it. A reconstruction may have been missed, and no other thickness was tried.", "The values leave out spin–orbit coupling."], "values": {"surface_energy_J_per_m2": 1.22, "work_function_eV": 5.01, "tensile_surface_stress_averaged_over_directions_N_per_m": 1.3, "outer_atoms_move_out_from_slab_middle_A": {"B": -0.19}}, "structure": {"cell": {"a": 3.096, "c": 29.99}, "sites": [["Pt", "6c", 0, 0, 0.1123], ["Ag", "6c", 0, 0, 0.3709], ["B", "6c", 0, 0, 0.1837]], "relaxed_in": "r²SCAN", "starting_structure": "a calculated one from the Alexandria database", "slab": {"atoms": 30, "thickness_A": 12.6, "surface_cell": {"a": 3.1, "b": 10.62, "gamma": 90.0}}}, "ground_state": {"method": "r²SCAN", "program": "dft", "energy_above_hull_meV_per_atom": 31, "magnetic_order": "none"}, "run_times": {"this_property": ["The learned potential PET-OMat, first guess at the structure, which DFT may not use (6 atoms): 8 s on 4 vCPUs (AMD EPYC).", "The learned potential PET-OMat, screening and relaxations of candidate slabs, 3 runs (at most 112 atoms): from 65 s (1 face) to 5.0 min (12 faces) on 16 vCPUs (AMD EPYC), summing to 7.5 min.", "r²SCAN relaxation in a fixed cell, 3 runs (cell with vacuum): from 9 s (12 atoms, 144 k-points, 5 steps) to 85 s (30 atoms, 48 k-points, 6 steps) on 16 vCPUs, summing to 2.2 min.", "r²SCAN single point, 4 runs: from 21 s (12 atoms, 324 k-points, cell with vacuum) to 2.5 min (6 atoms, 2,700 k-points) on 4 vCPUs (Intel Xeon), summing to 5.3 min.", "r²SCAN single point, 2 runs (30 atoms, 108 k-points, cell with vacuum): 36 to 41 s each on 16 vCPUs (AMD EPYC).", "Together these used 3.3 vCPU-hours.", "These runs were for 3 cuts of its faces together."]}}